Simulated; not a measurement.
{"formula": "Ag2SO4", "space_group": "Fddd", "property": "spin–orbit splittings at the band edges", "method": {"name": "r²SCAN with spin–orbit coupling", "program": "dft", "known_error": "In our tests on 11 semiconductors with no atom heavier than tellurium, r²SCAN's split-off energies were typically 5% under the measured ones (in Carrier and Wei, arXiv:cond-mat/0403409), while its gaps are usually too narrow, and its spin splittings have had only one test against measurement (Sakano et al., arXiv:1205.3005)."}, "notes": ["The bands, and so the gap, were made self-consistent with spin–orbit coupling, with no atom moved.", "The crystal has an inversion, which with time reversal keeps every level twofold, so no band's spins are split.", "Coordinates of k are in the reciprocal axes of the conventional cell.", "The remaining notes are on the crystal's structure and ground state.", "r²SCAN puts Cu's and Ag's filled d levels too high, so such a compound's gap is typically 0.8 to 1.5 eV too narrow, and can close."], "caution": "The crystal's structure or ground state is in some doubt; see the notes after the results.", "values": {"r²SCAN_gap_without_the_coupling_eV": 1.69, "r²SCAN_gap_with_the_coupling_eV": 1.67, "valence_top_at": "near k = (0, 0, 0.83)", "conduction_bottom_at": "Γ", "valence_spin_splitting_meV": 0, "valence_spin_splitting_coefficient_α_eV_Å": 0, "conduction_spin_splitting_meV": 0, "conduction_spin_splitting_coefficient_α_eV_Å": 0}, "measured": ["Measured: band gap 3.86 eV (orthorhombic, powder, 300 K, UV-vis-NIR diffuse reflectance).", "Measured: optical gap 3.86 eV (at room temperature, by diffuse reflectance, on a polycrystalline sample)."], "structure": {"origin_choice": 2, "cell": {"a": 5.574, "b": 10.954, "c": 12.542}, "sites": [["Ag", "16f", 0.125, 0.4263, 0.125], ["S", "8a", 0.125, 0.125, 0.125], ["O", "32h", 0.0267, 0.2955, 0.4436]], "relaxed_in": "r²SCAN", "starting_structure": "a measured one from the Crystallography Open Database"}, "ground_state": {"method": "r²SCAN", "program": "dft", "energy_above_hull_meV_per_atom": 0, "magnetic_order": "none"}, "notes_on_the_results": {"notes": ["Without the coupling, neither edge is a threefold level that lies clear of the other bands, so no split-off energy is given.", "The remaining notes are on the crystal's structure and ground state.", "Its cell's b ends 7% longer than in the measured structure from which it began, which is beyond the usual error."]}, "run_times": {"this_property": ["r²SCAN+SOC single point with band energies (14 atoms, 4×4×4 k-mesh, with a search for the band edges): 3.3 min on 16 vCPUs (AMD EPYC)."]}}